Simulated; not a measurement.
{"series": "Core levels of the products of the adsorption of the methylaluminium chlorides on bare C54-TiSi₂(001)", "what_changes": "the number of Cl", "about": "These values are gathered from the members' own records, and the series may have further members that aren't given here. A pair of members is compared in the methods that have both. The methods disagree on it if two put it in opposite orders, each by more than any stated margin, and it's otherwise too close to tell if one is within that margin. Signs are counted likewise. A percentage is null where the mean size is within the margin. Agreement between methods doesn't show that they're right.", "quantities": [{"quantity": "Al 2p3/2 binding energy from the Fermi level, in eV", "methods_and_checks": ["Plane-wave PAW DFT in VASP 6.6.1, as the difference of total energies with and without a core hole, corrected on a surface for the hole's periodic images. Each functional takes the same structure, which r²SCAN+rVV10 in our DFT code relaxed, mostly from a learned potential's proposal. Each element's binding energies are tied to one measured line, so the functionals' agreement on their size shows little, and it's their changes between members that test them. The runs have a frozen core, and on our test molecules r²SCAN's 2p shifts of Al, Si, P and S were on average 6 to 7% larger than all-electron PySCF's, by up to 0.6 eV, and some metals' were off by as large a share or more. A small shift whose initial- and final-state parts nearly cancel can be off by a larger one. A member with unlike atoms of an element gives the sort that its note names. Unless the quantity names an element, that atom can be of another element from one member to the next, as the one that binds comes first. Outside metals each face has its own zero, its vacuum level, so a change of binding energy between faces includes that of their potentials, and spectra wouldn't show it as it stands. Members can differ in their site and coverage, and their own records have the known errors."], "members": [{"member": "AlMe2Cl", "note": "2p3/2 of Al in C2H6AlCl, bonded to 2 C and Cl, and to 2 Si and 2 Ti of the surface; its sort is unchecked against measurements", "r²SCAN": 73.72, "RPBE": 73.67, "PBEsol": 73.62}, {"member": "AlMeCl2", "note": "2p3/2 of Al in CH3AlCl2, bonded to C and 2 Cl, and to 2 Si and 2 Ti of the surface; its sort is unchecked against measurements", "r²SCAN": 74.18, "RPBE": 74.09, "PBEsol": 74.04}, {"member": "AlCl3", "note": "2p3/2 of Al in AlCl3, bonded to 3 Cl, and to 2 Si and 2 Ti of the surface; its sort is unchecked against measurements", "r²SCAN": 74.47, "RPBE": 74.36, "PBEsol": 74.3}], "agreement": {"margin": 0.1, "all methods": {"on_each_member's_sign": {"agree": 3, "disagree": 0}, "on_each_pair's_order": {"agree": 3, "disagree": 0}}, "RPBE against r²SCAN": {"on_each_member's_sign": {"agree": 3, "disagree": 0}, "on_each_pair's_order": {"agree": 3, "disagree": 0}, "mean_difference": -0.0833, "mean_absolute_difference_as_percent_of_the_mean_size": 0.1, "mean_absolute_difference_in_changes_between_members_as_percent_of_their_mean_size": 8.0}, "PBEsol against r²SCAN": {"on_each_member's_sign": {"agree": 3, "disagree": 0}, "on_each_pair's_order": {"agree": 3, "disagree": 0}, "mean_difference": -0.137, "mean_absolute_difference_as_percent_of_the_mean_size": 0.2, "mean_absolute_difference_in_changes_between_members_as_percent_of_their_mean_size": 9.3}}}, {"quantity": "shift of the named atom's line from the free molecule's, in eV", "methods_and_checks": ["Plane-wave PAW DFT in VASP 6.6.1, as the difference of total energies with and without a core hole, corrected on a surface for the hole's periodic images. Each functional takes the same structure, which r²SCAN+rVV10 in our DFT code relaxed, mostly from a learned potential's proposal. Each element's binding energies are tied to one measured line, so the functionals' agreement on their size shows little, and it's their changes between members that test them. The runs have a frozen core, and on our test molecules r²SCAN's 2p shifts of Al, Si, P and S were on average 6 to 7% larger than all-electron PySCF's, by up to 0.6 eV, and some metals' were off by as large a share or more. A small shift whose initial- and final-state parts nearly cancel can be off by a larger one. A member with unlike atoms of an element gives the sort that its note names. Unless the quantity names an element, that atom can be of another element from one member to the next, as the one that binds comes first. Outside metals each face has its own zero, its vacuum level, so a change of binding energy between faces includes that of their potentials, and spectra wouldn't show it as it stands. Members can differ in their site and coverage, and their own records have the known errors."], "members": [{"member": "AlMe2Cl", "note": "2p3/2 of Al in C2H6AlCl, bonded to 2 C and Cl, and to 2 Si and 2 Ti of the surface; counted from free AlMe2Cl's Al bonded to 2 C and Cl; its sort is unchecked against measurements", "r²SCAN": -2.98, "RPBE": -3.01, "PBEsol": -2.91}, {"member": "AlMeCl2", "note": "2p3/2 of Al in CH3AlCl2, bonded to C and 2 Cl, and to 2 Si and 2 Ti of the surface; counted from free AlMeCl2's Al bonded to C and 2 Cl; its sort is unchecked against measurements", "r²SCAN": -3.6, "RPBE": -3.61, "PBEsol": -3.51}, {"member": "AlCl3", "note": "2p3/2 of Al in AlCl3, bonded to 3 Cl, and to 2 Si and 2 Ti of the surface; counted from free AlCl3's Al bonded to 3 Cl; its sort is unchecked against measurements", "r²SCAN": -4.4, "RPBE": -4.37, "PBEsol": -4.26}], "agreement": {"margin": 0.1, "all methods": {"on_each_member's_sign": {"agree": 3, "disagree": 0}, "on_each_pair's_order": {"agree": 3, "disagree": 0}}, "RPBE against r²SCAN": {"on_each_member's_sign": {"agree": 3, "disagree": 0}, "on_each_pair's_order": {"agree": 3, "disagree": 0}, "mean_difference": -0.00333, "mean_absolute_difference_as_percent_of_the_mean_size": 0.6, "mean_absolute_difference_in_changes_between_members_as_percent_of_their_mean_size": 4.2}, "PBEsol against r²SCAN": {"on_each_member's_sign": {"agree": 3, "disagree": 0}, "on_each_pair's_order": {"agree": 3, "disagree": 0}, "mean_difference": 0.1, "mean_absolute_difference_as_percent_of_the_mean_size": 2.7, "mean_absolute_difference_in_changes_between_members_as_percent_of_their_mean_size": 4.9}}}, {"quantity": "Cl 2p3/2 binding energy from the Fermi level, in eV", "methods_and_checks": ["Plane-wave PAW DFT in VASP 6.6.1, as the difference of total energies with and without a core hole, corrected on a surface for the hole's periodic images. Each functional takes the same structure, which r²SCAN+rVV10 in our DFT code relaxed, mostly from a learned potential's proposal. Each element's binding energies are tied to one measured line, so the functionals' agreement on their size shows little, and it's their changes between members that test them. The runs have a frozen core, and on our test molecules r²SCAN's 2p shifts of Al, Si, P and S were on average 6 to 7% larger than all-electron PySCF's, by up to 0.6 eV, and some metals' were off by as large a share or more. A small shift whose initial- and final-state parts nearly cancel can be off by a larger one. A member with unlike atoms of an element gives the sort that its note names. Unless the quantity names an element, that atom can be of another element from one member to the next, as the one that binds comes first. Outside metals each face has its own zero, its vacuum level, so a change of binding energy between faces includes that of their potentials, and spectra wouldn't show it as it stands. Members can differ in their site and coverage, and their own records have the known errors."], "members": [{"member": "AlMe2Cl", "note": "2p3/2 of Cl in C2H6AlCl, bonded to Al, and to Ti of the surface; its sort is unchecked against measurements", "r²SCAN": 199.17, "RPBE": 199.14, "PBEsol": 199.18}, {"member": "AlMeCl2", "note": "2p3/2 of Cl in CH3AlCl2, bonded to Al, and to Ti of the surface; its sort is unchecked against measurements", "r²SCAN": 199.2, "RPBE": 199.17, "PBEsol": 199.21}, {"member": "AlCl3", "note": "2p3/2 of Cl in AlCl3, bonded to Al, and to Ti of the surface; its sort is unchecked against measurements", "r²SCAN": 199.34, "RPBE": 199.31, "PBEsol": 199.35}], "agreement": {"margin": 0.1, "all methods": {"on_each_member's_sign": {"agree": 3, "disagree": 0}, "on_each_pair's_order": {"agree": 2, "disagree": 0, "too_close_to_tell": 1}}, "RPBE against r²SCAN": {"on_each_member's_sign": {"agree": 3, "disagree": 0}, "on_each_pair's_order": {"agree": 2, "disagree": 0, "too_close_to_tell": 1}, "mean_difference": -0.03, "mean_absolute_difference_as_percent_of_the_mean_size": 0.0, "mean_absolute_difference_in_changes_between_members_as_percent_of_their_mean_size": 0.0}, "PBEsol against r²SCAN": {"on_each_member's_sign": {"agree": 3, "disagree": 0}, "on_each_pair's_order": {"agree": 2, "disagree": 0, "too_close_to_tell": 1}, "mean_difference": 0.01, "mean_absolute_difference_as_percent_of_the_mean_size": 0.0, "mean_absolute_difference_in_changes_between_members_as_percent_of_their_mean_size": 0.0}}}, {"quantity": "C 1s binding energy from the Fermi level, in eV", "methods_and_checks": ["Plane-wave PAW DFT in VASP 6.6.1, as the difference of total energies with and without a core hole, corrected on a surface for the hole's periodic images. Each functional takes the same structure, which r²SCAN+rVV10 in our DFT code relaxed, mostly from a learned potential's proposal. Each element's binding energies are tied to one measured line, so the functionals' agreement on their size shows little, and it's their changes between members that test them. The runs have a frozen core, and on our test molecules r²SCAN's 2p shifts of Al, Si, P and S were on average 6 to 7% larger than all-electron PySCF's, by up to 0.6 eV, and some metals' were off by as large a share or more. A small shift whose initial- and final-state parts nearly cancel can be off by a larger one. A member with unlike atoms of an element gives the sort that its note names. Unless the quantity names an element, that atom can be of another element from one member to the next, as the one that binds comes first. Outside metals each face has its own zero, its vacuum level, so a change of binding energy between faces includes that of their potentials, and spectra wouldn't show it as it stands. Members can differ in their site and coverage, and their own records have the known errors."], "members": [{"member": "AlMe2Cl", "note": "1s of C in C2H6AlCl, bonded to 3 H and Al, and to Ti of the surface; its sort is unchecked against measurements", "r²SCAN": 284.01, "RPBE": 284.02, "PBEsol": 284.07}, {"member": "AlMeCl2", "note": "1s of C in CH3AlCl2, bonded to 3 H and Al, and to Ti of the surface; its sort is unchecked against measurements", "r²SCAN": 284.04, "RPBE": 284.04, "PBEsol": 284.1}], "agreement": {"margin": 0.1, "all methods": {"on_each_member's_sign": {"agree": 2, "disagree": 0}, "on_each_pair's_order": {"agree": 0, "disagree": 0, "too_close_to_tell": 1}}, "RPBE against r²SCAN": {"on_each_member's_sign": {"agree": 2, "disagree": 0}, "on_each_pair's_order": {"agree": 0, "disagree": 0, "too_close_to_tell": 1}, "mean_difference": 0.005, "mean_absolute_difference_as_percent_of_the_mean_size": 0.0, "mean_absolute_difference_in_changes_between_members_as_percent_of_their_mean_size": null}, "PBEsol against r²SCAN": {"on_each_member's_sign": {"agree": 2, "disagree": 0}, "on_each_pair's_order": {"agree": 0, "disagree": 0, "too_close_to_tell": 1}, "mean_difference": 0.06, "mean_absolute_difference_as_percent_of_the_mean_size": 0.0, "mean_absolute_difference_in_changes_between_members_as_percent_of_their_mean_size": null}}}, {"quantity": "shift from the substrate's own line, of a surface atom that the species has changed, in eV", "methods_and_checks": ["Plane-wave PAW DFT in VASP 6.6.1, as the difference of total energies with and without a core hole, corrected on a surface for the hole's periodic images. Each functional takes the same structure, which r²SCAN+rVV10 in our DFT code relaxed, mostly from a learned potential's proposal. Each element's binding energies are tied to one measured line, so the functionals' agreement on their size shows little, and it's their changes between members that test them. The runs have a frozen core, and on our test molecules r²SCAN's 2p shifts of Al, Si, P and S were on average 6 to 7% larger than all-electron PySCF's, by up to 0.6 eV, and some metals' were off by as large a share or more. A small shift whose initial- and final-state parts nearly cancel can be off by a larger one. A member with unlike atoms of an element gives the sort that its note names. Unless the quantity names an element, that atom can be of another element from one member to the next, as the one that binds comes first. Outside metals each face has its own zero, its vacuum level, so a change of binding energy between faces includes that of their potentials, and spectra wouldn't show it as it stands. Members can differ in their site and coverage, and their own records have the known errors."], "members": [{"member": "AlMe2Cl", "note": "2p3/2 of surface Ti bonded to H and 7 Si, and to C and Al of the species; its sort is unchecked against measurements", "r²SCAN": 0.59, "RPBE": 0.54, "PBEsol": 0.54}, {"member": "AlMeCl2", "note": "2p3/2 of surface Ti bonded to H and 7 Si, and to C and Al of the species; its sort is unchecked against measurements", "r²SCAN": 0.55, "RPBE": 0.51, "PBEsol": 0.5}, {"member": "AlCl3", "note": "2p3/2 of surface Ti bonded to 7 Si, and to Cl and Al of the species; its sort is unchecked against measurements", "r²SCAN": 0.63, "RPBE": 0.57, "PBEsol": 0.57}], "agreement": {"margin": 0.1, "all methods": {"on_each_member's_sign": {"agree": 3, "disagree": 0}, "on_each_pair's_order": {"agree": 0, "disagree": 0, "too_close_to_tell": 3}}, "RPBE against r²SCAN": {"on_each_member's_sign": {"agree": 3, "disagree": 0}, "on_each_pair's_order": {"agree": 0, "disagree": 0, "too_close_to_tell": 3}, "mean_difference": -0.05, "mean_absolute_difference_as_percent_of_the_mean_size": 8.5, "mean_absolute_difference_in_changes_between_members_as_percent_of_their_mean_size": null}, "PBEsol against r²SCAN": {"on_each_member's_sign": {"agree": 3, "disagree": 0}, "on_each_pair's_order": {"agree": 0, "disagree": 0, "too_close_to_tell": 3}, "mean_difference": -0.0533, "mean_absolute_difference_as_percent_of_the_mean_size": 9.0, "mean_absolute_difference_in_changes_between_members_as_percent_of_their_mean_size": null}}}]}